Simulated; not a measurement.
{"molecule": "Rh(acac)", "what": "The cross section and rate for the ionisation of (acetylacetonato)rhodium by electrons, with its polarisability, in the gas", "formula": "C5H7O2Rh", "ligands": {"acac": "acetylacetonato"}, "about": "Each species is calculated as one molecule in vacuum, in its lowest form found. Molecules are chosen to fill series, and some have never been made.", "series": ["The ions of M(acac), in the gas", "The ions of RhX, in the gas", "The ions of Rh(acac)ₙ, in the gas", "The ions of Rh(acac)(C2H4)ₙ, in the gas", "The ions of Rh(acac)(CO)ₙ, in the gas"], "method": {"structure": "The lowest form found of the neutral, a singlet, from starts that the learned potential OrbMol-v2 proposed. It was relaxed in ωB97X-D3(BJ), in PySCF.", "cross_section": "The binary-encounter-Bethe (BEB) model of Kim and Rudd (Phys. Rev. A 50, 3954), a formula with no fitted constant, on the binding and kinetic energies of Hartree–Fock orbitals from PySCF 2.15.1. Those are in def2-TZVP. The level with the largest share (92%) of the orbital that ωB97X-D3(BJ)'s ion lacks is moved to ωB97M-V's vertical ionisation energy, as is any that lies above that, and the others keep Hartree–Fock's energies, which are often too deep. The rates depend strongly on those levels, so they're rougher than the peak. It's the total over all the ions that a collision gives, but leaves out excitation followed by autoionisation. Orbitals of like energies are listed together. Atoms beyond Ne have that basis uncontracted, and SBKJC core potentials, after Huo and Kim (Chem. Phys. Lett. 319, 576). Ionisation from those cores is left out.", "on_G₀W₀'s_levels": "The same sum, on ωB97X-D3(BJ)'s orbitals in that basis, with their binding energies from PySCF's G₀W₀ (density-fitted, by analytic continuation), and with no level moved. Each estimates a band of the photoelectron spectrum, without spin–orbit coupling, though beyond about 20 eV a real band often breaks up into satellites. Levels that DFT puts deeper than 40 eV only keep DFT's energies, and are marked so. A level's make-up is Löwdin's, in the free atoms' orbitals. Each spin has levels of its own, which only roughly stand for the ion's multiplets.", "dipole_and_polarisability": "ωB97M-V without its VV10 term, in PySCF, with all electrons in x2c-TZVPPall and diffuse functions. The polarisability is the electronic part alone, from the dipole in small static fields."}, "checks_against_measurements": ["On 1 measured peak cross section of a transition metal's compound, BEB on Hartree–Fock's levels is off by 0.30 Å² (2.0%), but that is too few to judge. BEB on G₀W₀'s levels is off by 9.7%.", "The rates, and the cross sections away from the peak, aren't checked.", "On 23 measured first photoelectron bands of transition metals' compounds (mostly closed shells), G₀W₀ is off by a mean of 0.25 eV (2.6%) and at most 0.7 eV, which passes the limit of 5% that was set beforehand. Their deeper levels aren't checked.", "On 16 measured polarisabilities (of hydrides, halides, three metallocenes and OsO4), ωB97M-V is off by a mean of 0.31 Å³ (3.6%), which passes the limit of 6% that was set beforehand, as do its trends. It had no case like this one, so this counts as unchecked."], "doubts": ["Some of these results are doubtful; see the notes after them."], "vertical_ionisation_energy_eV": {"ωB97M-V": 7.12, "PBE0-D3(BJ)": 6.96, "r²SCAN-D4": 6.82, "B2GP-PLYP-D3(BJ)": 7.02, "CCSD(T)": 7.06}, "Hartree–Fock_orbitals_[binding_eV,kinetic_eV,electrons]": [[8.6, 46.1, 2], [9.1, 72.0, 2, "moved to the ionisation energy"], [9.6, 71.9, 2], [10.2, 67.7, 2], [10.3, 78.2, 2], [12.0, 57.5, 2], [12.8, 57.2, 2], [13.8, 47.6, 2], [14.1, 39.9, 2], [14.6, 33.3, 2], [15.0, 39.8, 2], [15.1, 31.9, 2], [15.9, 31.1, 2], [16.1, 48.6, 2], [16.4, 31.6, 2], [17.7, 37.1, 2], [18.3, 49.7, 2], [19.7, 53.4, 2], [21.6, 46.9, 2], [25.7, 37.6, 2], [27.3, 40.0, 2], [28.6, 44.3, 2], [37.0, 70.3, 4], [61.9, 64.7, 4], [64.0, 64.9, 2], [99.9, 43.0, 2], [306.3, 435.9, 10], [558.7, 794.4, 4]], "BEB_cross_section_Å²": {"8 eV": 0.142, "10 eV": 0.717, "12 eV": 1.74, "15 eV": 3.56, "20 eV": 7.58, "30 eV": 13.7, "50 eV": 19.1, "70 eV": 20.5, "100 eV": 20.4, "200 eV": 16.8, "500 eV": 10.2, "1000 eV": 6.23}, "its_peak": {"eV": 81, "Å²": 20.6}, "BEB_rate_coefficient_for_Maxwellian_electrons_m³_per_s": {"kT = 2 eV": {"value": 9.7e-16, "with_the_methods'_highest_and_lowest_ionisation_energies": [9.7e-16, 1.1e-15]}, "kT = 3 eV": {"value": 5.7e-15, "with_the_methods'_highest_and_lowest_ionisation_energies": [5.7e-15, 6.1e-15]}, "kT = 5 eV": {"value": 3.1e-14, "with_the_methods'_highest_and_lowest_ionisation_energies": [3.1e-14, 3.2e-14]}, "kT = 10 eV": {"value": 1.4e-13, "with_the_methods'_highest_and_lowest_ionisation_energies": [1.4e-13, 1.5e-13]}}, "on_G₀W₀'s_levels": {"G₀W₀_levels_[binding_eV,kinetic_eV,electrons,make-up]": [[7.3, 69.0, 2, "79% Rh 4d"], [7.6, 69.8, 4, "78% Rh 4d"], [8.3, 77.3, 2, "88% Rh 4d"], [8.9, 47.4, 2, "50% C 2p, 30% Rh 4d"], [10.6, 59.6, 2, "48% O 2p, 33% C 2p"], [11.1, 59.4, 2, "56% O 2p"], [12.5, 48.1, 2, "51% O 2p, 27% C 2p"], [13.0, 39.6, 2, "41% C 2p, 32% O 2p"], [13.7, 34.9, 2, "54% C 2p, 32% H 1s"], [13.8, 41.8, 2, "49% C 2p, 24% H 1s"], [14.3, 32.0, 2, "53% C 2p, 33% H 1s"], [14.5, 48.1, 2, "47% C 2p, 40% O 2p"], [15.0, 32.0, 4, "57% C 2p, 20% O 2p"], [16.0, 36.1, 2, "57% C 2p"], [16.4, 50.5, 2, "42% O 2p, 38% C 2p"], [17.5, 54.6, 2, "44% O 2p"], [19.2, 47.6, 2, "39% C 2p, 27% C 2s"], [22.5, 38.6, 2, "44% C 2s, 30% C 2p"], [23.8, 41.0, 2, "48% C 2s, 22% C 2p"], [24.5, 45.2, 2, "54% C 2s, 22% C 2p"], [31.4, 71.2, 4, "58% O 2s"], [54.7, 65.1, 4, "100% Rh 4p", "DFT's"], [55.7, 65.2, 2, "99% Rh 4p", "DFT's"], [88.3, 43.7, 2, "99% Rh 4s", "DFT's"], [280.3, 435.5, 10, "99% C 1s", "DFT's"], [523.0, 793.8, 4, "100% O 1s", "DFT's"]], "BEB_cross_section_Å²": {"8 eV": 0.212, "10 eV": 1.48, "12 eV": 2.98, "15 eV": 5.57, "20 eV": 10.6, "30 eV": 17.5, "50 eV": 23.2, "70 eV": 24.5, "100 eV": 24.1, "200 eV": 19.5, "500 eV": 11.7, "1000 eV": 7.13}, "its_peak": {"eV": 76, "Å²": 24.6}, "BEB_rate_coefficient_for_Maxwellian_electrons_m³_per_s": {"kT = 2 eV": 1.6e-15, "kT = 3 eV": 9.1e-15, "kT = 5 eV": 4.4e-14, "kT = 10 eV": 1.9e-13}, "agreement": "Its first level, at 7.29 eV, is 2% above ωB97M-V's vertical ionisation energy without its spin–orbit shift. Its peak is 19% above that on Hartree–Fock's levels, and its rate at kT = 3 eV is 58% above theirs."}, "in_ωB97M-V": {"dipole_moment_D": 0.72, "mean_polarisability_Å³": 15.6}, "atoms_in_ωB97X-D3(BJ)_Å": "Rh 0.000 0.000 0.000; C -3.323 1.520 -2.164; C -2.423 1.131 -1.014; O -1.326 0.585 -1.364; C -2.845 1.391 0.306; C -2.161 1.112 1.506; C -2.805 1.481 2.823; O -1.017 0.563 1.616; H -4.260 1.982 -1.827; H -3.552 0.623 -2.760; H -2.785 2.221 -2.820; H -3.821 1.867 0.411; H -2.914 0.574 3.437; H -3.788 1.952 2.693; H -2.141 2.168 3.369", "notes_on_the_results": {"doubts": ["The methods disagree on the spin of Rh(acac): the triplet is lower in B2GP-PLYP-D3(BJ), by up to 0.03 eV. The relaxed Rh(acac) is taken as the singlet in every method.", "In ωB97M-V, Rh(acac) is a mixture of spins (⟨S²⟩ is 0.41, against 0.00 for a pure singlet), and no energy is corrected for that."]}, "run_times": ["ωB97X-D3(BJ) relaxations of a neutral species, with its vibrations, and its single points in four functionals and with spin–orbit coupling, and its ions at that structure, its Hartree–Fock orbitals and its dipole in small fields, in PySCF (15 atoms): 2,031 s on 8 vCPUs (AMD EPYC).", "ωB97X-D3(BJ) single points of a neutral and its cation, with the neutral's Hartree–Fock orbitals and G0W0 levels, in PySCF (15 atoms): 345 s on 8 vCPUs (AMD EPYC)."]}